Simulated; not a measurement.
{"formula": "BiGeF5", "space_group": "P1", "property": "relaxed structure and formation energy", "method": {"name": "r²SCAN", "program": "dft", "known_error": "On oxides and halides in our tests, it missed measured formation enthalpies by 0.07 eV per atom and volumes by 1% on average. Its competing phases and elements may have used one too. Put on one zero, their energies agreed within 0.13 meV per atom in nine of ten, but about one magnetic run in fifty ended in another state."}, "notes": ["The values with spin–orbit coupling rest on a further run, with no atom moved. All the others leave it out. In our tests on four compounds of Pb, formation energies lay 0.12 eV per atom below measured enthalpies on average without the coupling, and 0.03 below with it.", "The hull is built from a list of measured and predicted phases of these elements, in the same method. Most of those were relaxed by a learned potential and then loosely by DFT, which in a few left the potential's cell as it was.", "Without spin–orbit coupling, which lowers free atoms of Tl, Pb, Bi and Po, the cohesive energy is too high.", "A label such as Bi1 counts that element's sites, in the structure's order.", "The formation energy is relative to rhombohedral Bi, diamond Ge and F₂ molecules.", "Our list of phases has no other structure of this formula, so none was compared.", "Without spin–orbit coupling, the gap in r²SCAN of a compound of Pb, Bi or Po can be far wider than the real one, as it is in PbTe and Bi₂Te₃.", "With spin–orbit coupling a gap in r²SCAN is usually too narrow, so it needn't be nearer the real one than the gap without."], "caution": "Some of these results are doubtful; see the notes after them.", "structure": {"cell": {"a": 4.938, "b": 6.8, "c": 7.163, "alpha": 97.31, "beta": 107.9, "gamma": 93.8}, "sites": [["Bi", "1a", 0, 0, 0], ["Bi", "1a", 0.4874, 0.4942, 0.0231], ["Ge", "1a", 0.1819, 0.736, 0.4634], ["Ge", "1a", 0.7424, 0.2378, 0.561], ["F", "1a", 0.0941, 0.2777, 0.7887], ["F", "1a", 0.1046, 0.9684, 0.3376], ["F", "1a", 0.0682, 0.8384, 0.6738], ["F", "1a", 0.1177, 0.6597, 0.0518], ["F", "1a", 0.3078, 0.3032, 0.1862], ["F", "1a", 0.5937, 0.4268, 0.6988], ["F", "1a", 0.6308, 0.0429, 0.6954], ["F", "1a", 0.6102, 0.8367, 0.9966], ["F", "1a", 0.7506, 0.2293, 0.0717], ["F", "1a", 0.7841, 0.6256, 0.3326]], "relaxed_in": "r²SCAN", "before_relaxation": {"source": "a calculated one from the Alexandria database", "space_group": "P1", "cell": {"a": 5.611, "b": 6.628, "c": 7.22, "alpha": 99.72, "beta": 111.56, "gamma": 92.87}, "sites": [["Bi", "1a", 0, 0, 0], ["Bi", "1a", 0.4861, 0.4844, 0.0209], ["Ge", "1a", 0.1675, 0.7419, 0.4656], ["Ge", "1a", 0.7189, 0.2386, 0.5545], ["F", "1a", 0.0504, 0.3102, 0.7962], ["F", "1a", 0.0782, 0.9853, 0.3496], ["F", "1a", 0.1208, 0.8567, 0.7088], ["F", "1a", 0.239, 0.7199, 0.0987], ["F", "1a", 0.3321, 0.2737, 0.1831], ["F", "1a", 0.5369, 0.3989, 0.6924], ["F", "1a", 0.6547, 0.0113, 0.6728], ["F", "1a", 0.6775, 0.7761, 0.9731], ["F", "1a", 0.7715, 0.2413, 0.0786], ["F", "1a", 0.7903, 0.6224, 0.339]]}}, "values": {"formation_energy_eV_per_atom": -2.397, "energy_above_hull_meV_per_atom": 47, "cohesive_energy_eV_per_atom": 3.91, "band_gap_eV": 4.53, "gap_is_direct": false, "least_direct_gap_eV": 4.6, "density_g_per_cm3": 5.54, "volume_Å3_per_atom": 16.11, "magnetic_order": "none", "formation_energy_with_spin_orbit_eV_per_atom": -2.311, "band_gap_with_spin_orbit_eV": 3.51, "least_direct_gap_with_spin_orbit_eV": 3.66, "dimensions_of_bonding": 3, "is_polar": true, "nearest_neighbours_Å": {"Ge–F": 1.84, "Bi–F": 2.15}, "neighbours": {"Bi1": "8 F at 2.15 to 2.67 Å", "Bi2": "7 F at 2.17 to 2.53 Å", "Ge1 and Ge2": "3 F at 1.84 to 1.96 Å [GeF₃ trigonal pyramid]", "F1": "1 Ge at 1.96 Å and 2 Bi at 2.40 and 2.67 Å", "F2, F3, F6 and F7": "1 Ge at 1.84 to 1.92 Å and 1 Bi at 2.35 to 2.58 Å (Ge–F–Bi 114 to 170°)", "F4 and F9": "2 Bi at 2.16 to 2.47 Å (132 to 157° apart)", "F5 and F8": "2 Bi (1 at 2.15 to 2.17 and 1 at 2.41 to 2.45 Å) (118 to 133° apart)", "F10": "1 Ge at 1.95 Å and 1 Bi at 2.28 Å (Ge–F–Bi 139°)"}, "shortest_distances_of_other_pairs_Å": {"Bi–Ge": 3.64, "Bi–Bi": 3.96}, "lowest_mixture_of_other_formulas": [{"formula": "BiGeF7", "space_group": "P2_1", "share_of_atoms": 0.643, "formation_energy_eV_per_atom": -2.641, "structure_is_by_analogy": true}, {"formula": "BiF3", "space_group": "Pnma", "share_of_atoms": 0.286, "formation_energy_eV_per_atom": -2.612, "structure_is_from": "the Materials Project"}, {"formula": "Ge", "share_of_atoms": 0.071}], "energy_above_that_mixture_meV_per_atom": 47}, "notes_on_the_results": {"notes": ["DFT reaches this structure both by itself and after a learned potential has taken the relaxation's first steps. No distortion of lower symmetry was looked for, except any that an order of spins or orbitals brings, so the crystal may be unstable against one.", "The crystal's relaxation moved far from the starting structure.", "Through its 8 F, Bi1 shares edges with 1 Bi and 1 Ge, and corners with 3 Bi and 2 Ge. Through its 7 F, Bi2 shares an edge with 1 Bi, and corners with 3 Bi and 3 Ge. Through its 3 F, Ge1 shares corners with 3 Bi. Through its 3 F, Ge2 shares an edge with 1 Bi, and corners with 2 Bi.", "No moments survive from a start with parallel spins.", "The band gap is indirect, from the zone-boundary point k = (0, 0, 0.5) to the zone-boundary point k = (0.5, −0.5, 0). The least direct gap lies at the zone-boundary point k = (0.5, −0.5, 0). Here k is in the reciprocal axes of the conventional cell."]}, "run_times": {"relaxation_and_ground_state": ["The learned potential PET-MAD, first guess at the structure, which DFT may not use (14 atoms): 17 s on 4 vCPUs (AMD EPYC).", "r²SCAN single point, 3 runs (14 atoms): from 17 s (36 k-points) to 32 s (45 k-points, spin-polarised) on 4 vCPUs (AMD EPYC), summing to 80 s.", "r²SCAN relaxation, 4 runs (14 atoms): from 11 s (36 k-points, 6 steps) to 22 s (200 k-points, 2 steps) on 16 vCPUs (AMD EPYC), summing to 67 s.", "r²SCAN single point with band energies (14 atoms, 45 k-points, bands at 186 k-points): 18 s on 16 vCPUs (AMD EPYC).", "r²SCAN single point with band energies (14 atoms, 45 k-points, bands at 30 k-points): 21 s on 4 vCPUs (AMD EPYC).", "r²SCAN+SOC single point with band energies, 2 runs (14 atoms, 36 k-points): 23 s (with a search for the band edges over many further k-points) and 24 s (bands at 13 k-points) on 16 vCPUs (AMD EPYC).", "Together these used 43 vCPU-minutes."]}}